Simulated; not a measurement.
{"film": "CoSi", "face": "CoSi(100)", "precursor": "Co(tmeda)Cl2", "co_reactants": ["SiCl4", "H2"], "abbreviations": {"tmeda": "tetramethylethylenediamine, C6H16N2"}, "about": "A calculated cycle of thermal atomic layer deposition (ALD), in growth on one face of the film itself, so it says nothing of nucleation on another material. Its values are calculated, and use a measurement only where they say so. The precursor and the process may never have been tried, and volatility wasn't calculated. * marks an adsorbed species, (g) a gas and (s) a solid. Formulas show which atoms are joined, and no multiple bonds.", "caveat": "In rev-vdW-DF2's tests of this slab with Cl, CO and an adatom, a finer k-mesh than the energies' moved an energy of adsorption by up to 0.008 eV (0.5%), a wider cell (where the site was the same) by 0.005 eV (0.3%), and more held layers by 0.01 eV (0.7%), where the percentages are of those energies' mean size. The clean slab has no moment in rev-vdW-DF2, but r²SCAN+rVV10 has a magnetic state that is 20 meV an atom lower, which isn't used.", "series": ["Thermal ALD on CoSi(100) with SiCl4 and then H2, in which the metal's precursor changes", "Thermal ALD on CoSi(100) from Co(tmeda)Cl2, in which the co-reactant changes", "Thermal ALD from Co(tmeda)Cl2 and SiCl4 and then H2, in which the film or its face changes"], "conditions": "Co(tmeda)Cl2 at 10 Pa for 2 s, then SiCl4 at 100 Pa for 10 s, then H2 at 100 Pa for 10 s, each followed by 5 s in vacuum.", "method": {"slab": "The slab was cut from the crystal at rev-vdW-DF2's lattice (a = 4.419 Å), and is 7.5 Å thick, with its lowest 50% of atoms held and Co and Si outermost. In rev-vdW-DF2 it had the lowest surface energy, by only 1 to 3%, of 29 endings of 6 low-index faces that aren't polar, each in its smallest cell, at chemical potentials midway between those of the film's equilibria with its two neighbouring solids.", "dft": "Plane-wave PAW DFT in our DFT code. Each adsorbed fragment and each step was calculated alone on a slab about 11 to 14 Å wide. Learned potentials proposed poses and paths, and rev-vdW-DF2 gave the structures and the adsorbates' harmonic vibrations. r²SCAN+rVV10, optB88-vdW and RPBE are single points on those. optB88-vdW is close kin to rev-vdW-DF2, so their agreement shows little. RPBE has no dispersion, and can leave a molecule unbound on those structures, which acts as a false barrier to its landing, so its kinetics means little for bulky precursors. r²SCAN+rVV10 would make this slab a magnet, so for states with a moment it ran without spin, and rev-vdW-DF2's change with spin was added. ", "network": "The steps were listed by rule: the loss of each ligand, the scissions of small fragments, chosen transfers of H and of ligands, and the ways to volatile products. A step outside that list may be faster. A metal complex or silane that any of our cycles doses is taken only in the pose in which it lands, even where a step makes it on the face. Some have a form that is lower by 0.2 to about 2 eV, so such a step can be far too slow. A larger ligand breaks down only by the one or two routes that a rough search with the learned potential PET-MAD found easiest, and takes H in one order. That choice matters: for one Ru precursor, adding other cycles' carbon fragments cut the growth 7 to 600 times, and the precursor's own deposition thousands of times.", "rates": "Harmonic transition-state theory, on the adsorbates' own modes less a saddle's lowest, with those under 50 cm⁻¹ raised to that, and ideal gases with their full entropy. There's no tunnelling, and equivalent paths count once. Diffusion and a molecule's landing in its adsorbed state are assumed to have no barrier. An atom joins or leaves a solid, with no barrier, as a bare adatom. On a flat face a lone one usually lies well above the solid, so the last ligand may leave more easily at a real step or island. A metal atom can also do so with one of the face's O, as at a kink, and in a further run with one halogen. Either can give etching, which may or may not be real. Where DFT's layers of a compound film's own elements, or of Al or Zn, gather into islands, atoms also pass straight between those and the solids, which can speed etching as well as growth, though a step's values are a lone adatom's. Other atoms first have to leave theirs.", "simulation": "Our own mean-field rate equations, with 15 sites a nm² and nothing fitted to measurements, ran from the clean face for up to 100 cycles. Residues can go on building up for thousands, so even a growth that isn't marked as still changing may later fall, or stop. By-products never return, one with a metal, Si or B but no C or H leaves no faster than its vapour pressure in that functional allows (where it isn't also a reactant, and the calculated solids and 100 Pa of O2 can make it up; RPBE's is often many powers of ten above the others', and can give false etching), and the face keeps its structure. In a cycle, residues stay on top and block the face, and a solid that their chemical potentials favour is only noted. The precursor was also run by itself, on the steps that all its cycles on this face share, and once more with its metal's carbides, nitrides, oxides and phosphides free to grow and one atomic layer of the film within reach. Any carbon of its own can also become graphite, with no barrier, in a third such run, and in no other. In those three its own O, and its N except on a nitride, are crowded as its other fragments are. No other solid has a surface of its own, so the model can miss the growth of an oxide that ends a real window. The cycles ended sooner only where they repeated exactly, or were very slow to integrate. Any others are marked as still changing if their deposit varied by over 5% plus 0.005 atoms a nm² in the last 30, unless they swing. A swing's mean can depend on the time steps. The metal and each calculated compound of the film's two elements can grow, with no barrier to nucleation or to mixing, though a bare metal atom reaches a compound only through its pure solid, and one atomic layer of the earlier film can react in each cycle, or in the whole of a reactant's run by itself. Many windows rest on that depth. Si or B that nothing takes up stays adsorbed, so its dose limits itself by assumption. Bare foreign adatoms that are under 1e-20 a site name no solid, unless the face also holds islands of them, or bare carbon chains.", "crowding": "A fragment's binding weakens as in DFT's layers of it, or of one with the same two or more atoms other than H, and steeply beyond the densest, which a small cell can make too sharp for a large ligand. Any other, and NH3, is raised by the layer's spreading pressure times its van der Waals footprint, and if it's volatile by at most its binding. Any attraction in DFT's layers is left out, unless single atoms gather into islands. A gas with a calculated vapour pressure counts as volatile above 1e-4 Pa, a sharp switch that can itself start or stop the growth. Only this cycle's own layers lend their curves, so another cycle on this face may crowd the same fragment differently. A molecule that may lie on top of the layer takes almost no room, so one that evaporates slowly can pile up past a layer. A metal complex's saddle is raised as its reactants are, and any other by the mean of its two sides. There are no hydrogen bonds between unlike species, so NH3 and H2O are hindered too much. In 5678 of our rev-vdW-DF2 calculations of a fragment or a saddle in a layer of another, made after this rule was chosen, the mean rise was 0.52 eV, and 0.80 eV by this rule, whose mean error was 0.50 eV (77% of the rises' mean size). 40% of those layers were of O, CO, Cl or F, and 75% on pure metals. A full layer can jam, since a step's products need their whole size in it, which can give a false lack of growth. Growth can be very sensitive to those sizes: making one residue 7% smaller cut one cycle's a hundredfold, and giving fragments that differ only in H their own sizes, in place of one, moved some onsets by over 200 K, in several functionals alike. The model also assumes that H crowds only H, that bare metal atoms crowd only each other, that a co-reactant's own O, N, halogen, Si, B, Al or Zn species crowd only each other (but for O beside a halide or oxide precursor), and that all the rest crowd each other. In DFT's layers those groups do crowd each other. The assumption stands in for a real layer's defects and for reactions on top of it, so the groups' amounts can add up to more than a real face holds. One further run has a single group. Where a layer was calculated in two cells, and its lone fragment binds more strongly in the wider one than in the narrower, that gain is left out, as is any smaller repulsion."}, "checks_against_measurements": ["This model missed our pass mark against published processes (70% of each outcome right, and temperatures within 50 K, better than guessing their median and 75% in order). So did an earlier version, whose cases guided its changes. It ran at its own doses, on flat faces, and is fitted to no case, but wasn't built blind to any. Growth counted, self-limited or not, at any temperature that the paper tried, unless one foreign solid stayed favoured. The figures are rev-vdW-DF2's. Its new cases are too few for a pass. Of 6 processes that grew the metal, it grew it in 3, but all of those are just old cases with one more dose. In 6 that grew an oxide or a nitride, it grew no metal, but nothing else either. For 7 precursors, its temperatures of decomposition were a mean 219 K from the published ones (42% of the absolute temperature; +162 K with its sign), or 120 K (23%; +40 K) if their carbon can become graphite, against 85 K for guessing their median. Many of the published ones are only upper bounds, and one is disputed. On the old cases, which are no test of the changes, it grew the metal in 19 of the 24 that did (RPBE in 4, and rev-vdW-DF2 in 2 if every adsorbate crowds every other), and wrongly in 3 of the 11 that didn't. It was off by 78 K (16%; +58 K) in 18 lowest reported temperatures of growth, against 47 K for guessing, and by 267 K (50%; +255 K) in 8 of decomposition, or 126 K (24%; +37 K) with graphite, against 86 K. Temperatures outside 50 to 650 °C count as those ends, and without graphite 9 of the 15 precursors didn't decompose below 650 °C. Most of the processes that grew the metal burn the ligands of Ru, Rh or Ir, and none confirms the model's growth from a chloride, or of a silicide or an aluminide.", "Against the tabulated enthalpies of 26 whole reactions of 12 precursors (halides, carbonyls and RuO₄), for each molecule of precursor, the mean absolute error was 1.57 eV (47% of the mean size) in rev-vdW-DF2, 1.59 (47%) in r²SCAN+rVV10, 1.94 (57%) in optB88-vdW and 1.76 (52%) in RPBE. Every one was too far uphill in every method, so the methods' spread doesn't show this error. VASP repeated three of them in all but RPBE, and was a further 0.05 to 0.36 eV uphill (2% to 13% of the error). In rev-vdW-DF2, 93 differences between them of over 0.3 eV (5.1 on average) were 15% off, and 95% had the right sign. So rev-vdW-DF2 missed our pass mark (0.5 eV and 15%). For 3 that burn two precursors' ligands, the mean absolute error was 5.53 eV (8.9% of the mean size) in rev-vdW-DF2, 4.46 (7.1%) in r²SCAN+rVV10, 5.67 (9.1%) in optB88-vdW and 4.88 (7.8%) in RPBE. So rev-vdW-DF2 missed our pass mark (the same).", "Against 15 barriers of small molecules on Ru, Rh, Ir and NiAl, derived from measurements (three are those of functionals that match molecular beams, one of them RPBE), the mean absolute error was 0.41 eV (46% of the mean size) in rev-vdW-DF2, 0.50 (55%) in r²SCAN+rVV10, 0.35 (39%) in optB88-vdW and 0.16 (18%) in RPBE. On average rev-vdW-DF2 put the 7 from the gas 0.56 eV (77%) too low, the 5 splittings on the surface 0.29 eV (31%) too low and the 3 recombinations 0.28 eV (22%) too high. In rev-vdW-DF2, 29 differences between them of over 0.2 eV (0.87 on average) were 58% off, and 86% had the right sign. So rev-vdW-DF2 missed our pass mark (0.2 eV and 25%, with differences under 50% off and 85% right in sign). RPBE met it. Trends between faces are barely tested. No measured case had a halogen, a precursor or a large ligand, or was on Mo or a silicide.", "Against 9 binding energies of H, O and small molecules on Ru, Rh and Ir, derived from measurements, the mean absolute error was 0.33 eV (29% of the mean size) in rev-vdW-DF2, 0.49 (43%) in r²SCAN+rVV10, 0.33 (29%) in optB88-vdW and 0.29 (25%) in RPBE. In rev-vdW-DF2, all of them were too strong. RPBE's error is mostly that of NH₃ and two alkanes, which it binds too weakly or not at all. In rev-vdW-DF2, 7 differences between them of over 0.2 eV (0.61 on average) were 25% off, and 100% had the right sign. So rev-vdW-DF2 missed our pass mark (0.2 eV and 25%, with differences under 50% off and 85% right in sign). Trends between faces are barely tested. No measured case had a halogen, a precursor or a large ligand, or was on Mo or a compound."], "this_network": {"fragments": 80, "steps": {"with a saddle": 115, "with no saddle on their lowest proposed path": 3, "with an estimated top": 2, "dropped, since a fragment of theirs falls apart by itself": 1}, "layers": 18}, "how_steps_are_given": "Each functional's list is the reaction energy and the barrier (electronic, in eV), and log10 of the rate constant per second at 200, 300 and 400 °C. All are for the bare face, and count from reactants that lie apart, so crowding changes them. A rate is the constant times each reactant's coverage, and a landing's is for one site at its dose's pressure. The bonds and the prefactor are rev-vdW-DF2's, and the prefactor goes with the electronic barrier at 300 °C. The lists of fastest steps rank only scissions, chosen transfers and desorption, and not additions or most other reverse steps, which may be faster.", "cycle": {"simulation": "rev-vdW-DF2's at 150 °C", "outcome": "self-limited growth", "its last cycle's balance for each Co atom, to two figures, without traces but with side reactions, which an endless supply of gas can make huge": "Co(tmeda)Cl2(g) + SiCl4(g) + 3 H2(g) → CoSi(s) + tmeda(g) + 6 HCl(g)", "route": "One closed route along that cycle's net flows, for one unit of CoSi. Others run beside it, so its net reaction needn't be the balance.", "net": {"reaction": "Co(tmeda)Cl2(g) + SiCl4(g) + 3 H2(g) → CoSi(s) + tmeda(g) + 6 HCl(g)", "electronic energy, and free energy at 200, 300 and 400 °C with each gas at 1 bar, in eV": {"rev-vdW-DF2": [2.36, 0.81, 0.51, 0.21], "r²SCAN+rVV10": [3.6, 2.06, 1.75, 1.45], "optB88-vdW": [2.99, 1.45, 1.15, 0.84], "RPBE": [2.14, 0.59, 0.29, -0.01]}, "agreement": "The functionals agree on the sign at 300 °C, where they differ by up to 1.46 eV, or 158% of its mean size.", "by_other_methods": {"about": "Enthalpy at 298 K, partly from measurement. The gases and the solid's free atoms are in each method, in Gaussians, with rev-vdW-DF2's vibrations. The atoms condense by their elements' measured enthalpies of sublimation (CRC Handbook, 2000), and a compound forms from its elements in rev-vdW-DF2. It has no spin–orbit coupling, whose lowering of a heavy atom would put deposition further downhill. No rate or simulation uses it. Against the tabulated enthalpies of 12 reductions of gaseous halides and oxides by H₂, the mean absolute error was 0.46 eV (20% of the mean size) in ωB97M-V, 0.55 (23%) in ωB97M(2) and 0.35 (15%) in CCSD(T). So ωB97M-V missed our pass mark (0.5 eV and 15%). On the 26 reactions by which the slabs' methods were checked, the mean absolute error was 0.72 eV (21% of the mean size) in ωB97M-V, 0.85 (25%) in ωB97M(2) and 0.32 (9.4%) in CCSD(T). On the 3 that burn ligands, the mean absolute error was 1.68 eV (2.7% of the mean size) in ωB97M-V, 1.68 (2.7%) in ωB97M(2) and 0.32 (2.1%) in CCSD(T) (on the 1 that gave a value). No scored case had Rh or Ir. The double hybrid ωB97M(2) can break down on Ni and Co complexes: it gives 4.0 eV for Ni(CO)4 → Ni + 4 CO, over twice CCSD(T)'s 1.9. No scored case had Co.", "enthalpy_at_25_°C_eV": {"ωB97M-V": 3.17, "ωB97M(2)": 3.3}}}, "doses": [{"dose": "Co(tmeda)Cl2", "sum": "Co(tmeda)Cl2(g) → CoCl2* + tmeda(g)", "steps": [{"step": "Co(tmeda)Cl2(g) → Co(tmeda)Cl2*", "rev-vdW-DF2": [-3.72, 0.0, 3.7, 3.7, 3.6], "r²SCAN+rVV10": [-3.18, 0.0, 3.7, 3.7, 3.6], "optB88-vdW": [-3.66, 0.0, 3.7, 3.7, 3.6], "RPBE": [-1.14, 0.0, 3.7, 3.7, 3.6]}, {"step": "Co(tmeda)Cl2* → CoCl2* + tmeda*", "note": "Its lowest proposed path only rose, with no saddle, so the barrier is a lower bound for that path.", "rev-vdW-DF2": [-0.19, 0.11, 12.3, 12.5, 12.6], "r²SCAN+rVV10": [-0.17, 0.16, 11.8, 12.0, 12.2], "optB88-vdW": [-0.14, 0.1, 12.5, 12.6, 12.7], "RPBE": [-0.18, 0.0, 13.0, 13.1, 13.1], "log10_prefactor": 13.5}, {"step": "tmeda* → tmeda(g)", "rev-vdW-DF2": [2.02, 2.02, -0.6, 2.9, 5.3], "r²SCAN+rVV10": [2.29, 2.29, -3.5, 0.5, 3.3], "optB88-vdW": [2.11, 2.11, -1.5, 2.1, 4.7], "RPBE": [0.14, 0.14, 13.0, 13.1, 13.1], "log10_prefactor": 20.7}]}, {"dose": "SiCl4", "sum": "SiCl4(g) → SiCl3* + Cl*", "steps": [{"step": "SiCl4(g) → SiCl4*", "rev-vdW-DF2": [-0.63, 0.0, 4.8, 4.8, 4.7], "r²SCAN+rVV10": [-0.74, 0.0, 4.8, 4.8, 4.7], "optB88-vdW": [-0.71, 0.0, 4.8, 4.8, 4.7], "RPBE": [0.26, 0.26, -1.6, -0.9, -0.3]}, {"step": "SiCl4* → SiCl3* + Cl*", "rev-vdW-DF2": [-1.24, 0.52, 7.2, 8.1, 8.8], "r²SCAN+rVV10": [-1.22, 0.64, 5.9, 7.1, 7.9], "optB88-vdW": [-1.18, 0.57, 6.7, 7.7, 8.5], "RPBE": [-0.98, 0.82, 4.1, 5.6, 6.6], "bonds_at_the_saddle": "Si–Cl 2.10 Å", "log10_prefactor": 12.7}]}, {"dose": "H2", "sum": "CoCl2* + SiCl3* + 3 H2(g) + Cl* → CoSi(s) + 6 HCl(g)", "steps": [{"step": "SiCl3* → SiCl2* + Cl*", "rev-vdW-DF2": [0.05, 0.12, 11.6, 11.9, 12.0], "r²SCAN+rVV10": [-0.08, 0.09, 11.9, 12.1, 12.2], "optB88-vdW": [0.19, 0.19, 11.1, 11.5, 11.9], "RPBE": [0.22, 0.22, 10.8, 11.3, 11.6], "bonds_at_the_saddle": "Cl–Si 2.69 Å", "log10_prefactor": 12.9}, {"step": "CoCl2* → CoCl* + Cl*", "rev-vdW-DF2": [0.47, 0.65, 6.1, 7.3, 8.1], "r²SCAN+rVV10": [0.59, 0.76, 4.9, 6.3, 7.3], "optB88-vdW": [0.45, 0.64, 6.2, 7.4, 8.2], "RPBE": [0.29, 0.5, 7.6, 8.5, 9.2], "bonds_at_the_saddle": "Co–Cl 3.15 Å", "log10_prefactor": 13.0}, {"step": "SiCl2* → SiCl* + Cl*", "rev-vdW-DF2": [-0.06, 0.23, 10.1, 10.5, 10.8], "r²SCAN+rVV10": [0.01, 0.23, 10.1, 10.5, 10.8], "optB88-vdW": [-0.06, 0.22, 10.2, 10.6, 10.9], "RPBE": [-0.01, 0.19, 10.5, 10.8, 11.1], "bonds_at_the_saddle": "Cl–Si 3.58 Å", "log10_prefactor": 12.5}, {"step": "H2(g) → H2*", "times": "3", "rev-vdW-DF2": [-0.66, 0.0, 5.8, 5.7, 5.7], "r²SCAN+rVV10": [-0.83, 0.0, 5.8, 5.7, 5.7], "optB88-vdW": [-0.59, 0.0, 5.8, 5.7, 5.7], "RPBE": [-0.44, 0.0, 5.8, 5.7, 5.7]}, {"step": "SiCl* → Cl* + Si*", "rev-vdW-DF2": [0.03, 0.09, 11.6, 11.8, 11.9], "r²SCAN+rVV10": [-0.03, 0.1, 11.5, 11.7, 11.8], "optB88-vdW": [0.04, 0.09, 11.7, 11.8, 11.9], "RPBE": [-0.03, 0.09, 11.7, 11.8, 11.9], "bonds_at_the_saddle": "Si–Cl 3.07 Å", "log10_prefactor": 12.6}, {"step": "CoCl* → Co* + Cl*", "rev-vdW-DF2": [0.78, 0.8, 4.3, 5.8, 6.8], "r²SCAN+rVV10": [0.9, 0.92, 3.1, 4.7, 5.9], "optB88-vdW": [0.78, 0.79, 4.4, 5.8, 6.9], "RPBE": [0.73, 0.74, 4.9, 6.3, 7.2], "bonds_at_the_saddle": "Co–Cl 3.19 Å", "log10_prefactor": 12.8}, {"step": "H2* → 2 H*", "times": "3", "rev-vdW-DF2": [0.21, 0.43, 9.6, 10.2, 10.7], "r²SCAN+rVV10": [0.26, 0.42, 9.6, 10.3, 10.7], "optB88-vdW": [0.2, 0.46, 9.2, 9.9, 10.4], "RPBE": [0.21, 0.47, 9.1, 9.8, 10.4], "bonds_at_the_saddle": "H–H 1.97 Å", "log10_prefactor": 14.0}, {"step": "Cl* + H* → HCl*", "times": "6", "rev-vdW-DF2": [0.93, 1.02, 3.5, 5.3, 6.6], "r²SCAN+rVV10": [0.99, 1.09, 2.8, 4.8, 6.1], "optB88-vdW": [0.93, 1.06, 3.1, 5.0, 6.3], "RPBE": [0.89, 1.0, 3.7, 5.5, 6.8], "bonds_at_the_saddle": "Cl–H 1.53 Å", "log10_prefactor": 14.3}, {"step": "HCl* → HCl(g)", "times": "6", "rev-vdW-DF2": [0.47, 0.47, 10.0, 10.7, 11.2], "r²SCAN+rVV10": [0.57, 0.57, 8.9, 9.8, 10.4], "optB88-vdW": [0.47, 0.47, 10.0, 10.7, 11.2], "RPBE": [0.04, 0.04, 13.0, 13.1, 13.1], "log10_prefactor": 14.8}, {"step": "Co* → Co(s)", "note": "r²SCAN+rVV10's energy is left out, since the adatom's borrowed change with spin wouldn't cancel against the solid's own. That functional's simulation still uses it.", "reaction_energy_eV": {"rev-vdW-DF2": -1.12, "optB88-vdW": -1.08, "RPBE": -0.96}}, {"step": "1/2 Co(s) + Si* → 1/2 CoSi2(s)", "times": "2", "reaction_energy_eV": {"rev-vdW-DF2": -0.59, "r²SCAN+rVV10": -0.55, "optB88-vdW": -0.58, "RPBE": -0.57}}, {"step": "CoSi2(s) → CoSi(s) + Si*", "reaction_energy_eV": {"rev-vdW-DF2": 0.09, "r²SCAN+rVV10": 0.16, "optB88-vdW": 0.17, "RPBE": 0.09}}]}]}, "competing_reactions": {"fastest_steps_of_each_reactant_and_ligand": {"Co(tmeda)Cl2*": [{"step": "Co(tmeda)Cl2* → CoCl2* + tmeda*", "values": "as above"}, {"step": "Co(tmeda)Cl2* → Co(tmeda)Cl* + Cl*", "rev-vdW-DF2": [0.22, 0.22, 11.0, 11.5, 11.7], "r²SCAN+rVV10": [0.25, 0.25, 10.7, 11.2, 11.4], "optB88-vdW": [0.26, 0.26, 10.6, 11.2, 11.6], "RPBE": [0.07, 0.13, 11.3, 11.6, 11.7], "bonds_at_the_saddle": "Co–Cl 3.27 Å", "log10_prefactor": 13.4}, {"step": "Co(tmeda)Cl2* + Si* → Co(tmeda)Cl* + SiCl*", "rev-vdW-DF2": [0.19, 0.37, 8.8, 9.5, 10.0], "r²SCAN+rVV10": [0.28, 0.43, 8.2, 9.0, 9.6], "optB88-vdW": [0.22, 0.37, 8.8, 9.5, 10.0], "RPBE": [0.1, 0.3, 9.6, 10.2, 10.6], "bonds_at_the_saddle": "Co–Cl 3.67 Å, Cl–Si 2.16 Å", "log10_prefactor": 12.8}, {"step": "Co(tmeda)Cl2* → Co(tmeda)Cl2(g)", "rev-vdW-DF2": [3.72, 3.72, -17.7, -11.0, -6.3], "r²SCAN+rVV10": [3.18, 3.18, -12.0, -6.3, -2.3], "optB88-vdW": [3.66, 3.66, -17.1, -10.5, -5.9], "RPBE": [1.14, 1.14, 9.7, 11.6, 13.0], "log10_prefactor": 21.7}], "SiCl4*": [{"step": "SiCl4* → SiCl4(g)", "rev-vdW-DF2": [0.63, 0.63, 9.9, 10.9, 11.5], "r²SCAN+rVV10": [0.74, 0.74, 8.7, 9.9, 10.7], "optB88-vdW": [0.71, 0.71, 9.0, 10.2, 10.9], "RPBE": [-0.26, 0.0, 13.0, 13.1, 13.1], "log10_prefactor": 16.4}, {"step": "SiCl4* → SiCl3* + Cl*", "values": "as above"}], "H2*": [{"step": "H2* → 2 H*", "values": "as above"}, {"step": "H2* → H2(g)", "rev-vdW-DF2": [0.66, 0.66, 8.5, 9.6, 10.3], "r²SCAN+rVV10": [0.83, 0.83, 6.6, 8.0, 9.0], "optB88-vdW": [0.59, 0.59, 9.2, 10.2, 10.8], "RPBE": [0.44, 0.44, 10.8, 11.5, 11.9], "log10_prefactor": 15.3}, {"step": "H2* + Cl* → HCl* + H*", "note": "Its lowest proposed path had no saddle. Any further barrier is the height of a pose on that path over the lowest one.", "rev-vdW-DF2": [1.14, 1.14, 1.8, 3.9, 5.5], "r²SCAN+rVV10": [1.26, 1.26, 0.6, 2.9, 4.6], "optB88-vdW": [1.14, 1.14, 1.8, 4.0, 5.5], "RPBE": [1.1, 1.13, 2.2, 4.3, 5.8], "log10_prefactor": 14.0}], "tmeda*": [{"step": "tmeda* → CH3N(CH2)CH2CH2N(CH3)CH3* + H*", "rev-vdW-DF2": [0.27, 0.78, 5.9, 7.1, 8.0], "r²SCAN+rVV10": [0.24, 0.77, 6.0, 7.2, 8.0], "optB88-vdW": [0.31, 0.88, 4.7, 6.2, 7.2], "RPBE": [0.29, 0.87, 4.9, 6.3, 7.3], "bonds_at_the_saddle": "C–H 1.52 Å", "log10_prefactor": 13.9}, {"step": "tmeda* → tmeda(g)", "values": "as above"}]}, "the_precursor_alone": {"about": "One dose and purge of the precursor on the clean face at 400 °C, in rev-vdW-DF2's simulation.", "gases_given_off_less_taken_up_per_nm2": {"Co(tmeda)Cl2(g)": -18, "tmeda(g)": 17, "SiCl4(g)": 7.3, "H2(g)": 5.3, "HCN(g)": 1.7, "C2H4(g)": 0.33, "C2H2(g)": 0.28}, "left_on_each_nm2": {"CoCl2*": 2.9, "Cl*": 0.23, "Co*": 0.12, "CN*": 0.069}, "one_of_its_routes": "Co(tmeda)Cl2(g) → CoCl2* + tmeda(g)", "steps": [{"step": "Co(tmeda)Cl2(g) → Co(tmeda)Cl2*", "values": "as above"}, {"step": "Co(tmeda)Cl2* → CoCl2* + tmeda*", "values": "as above"}, {"step": "tmeda* → tmeda(g)", "values": "as above"}]}, "by_thermodynamics": {"about": "Each reactant's most favourable overall reaction by itself or with the film, whatever its rate, among the calculated solids and this network's gases, by rev-vdW-DF2's free energy at 300 °C.", "Co(tmeda)Cl2": {"reaction": "5 CoSi(s) + Co(tmeda)Cl2(g) → 3 Co2Si(s) + 1/2 Si3N4(s) + 2 C(s) + 1/2 SiCl4(g) + 4 CH4(g)", "electronic energy, and free energy at 200, 300 and 400 °C with each gas at 1 bar, in eV": {"rev-vdW-DF2": [-5.23, -7.78, -8.22, -8.65], "r²SCAN+rVV10": [-5.0, -7.55, -7.98, -8.42], "optB88-vdW": [-5.68, -8.23, -8.67, -9.1], "RPBE": [-5.0, -7.55, -7.98, -8.42]}, "agreement": "The functionals agree on the sign at 300 °C, where they differ by up to 0.69 eV, or 8% of its mean size."}, "SiCl4": "none", "H2": "none"}, "decomposition_in_the_gas": {"method": "Single points in Gaussian bases in our DFT code, on PBE0-D3(BJ) structures, for the single steps that a search with the learned potential OrbMol-v2 found likeliest. Saddles have transition-state theory's rates, and bonds that break without one a ceiling, from rejoining at every collision. The rates are for 10 Pa of the vapour in 100 Pa of N2, and are forward ones alone, so less is lost where the products rejoin. Surfaces, chains and routes of several steps aren't counted, and can be far faster. Against 5 measured rates of silanes' and aluminium alkyls' eliminations at high pressure, the rates were off by a mean factor of 18.1 in ωB97M-V, 19.8 in PBE0-D3(BJ) and 86.0 in r²SCAN-D4. As free-energy barriers, in ωB97M-V, 8 differences between them of over 0.2 eV (0.68 on average) were 29% off, and 100% had the right sign. So ωB97M-V missed our pass mark (tenfold, with differences under 50% off and 85% right in sign). No transition metal's rate was checked, nor the slowing at low pressure. These rates aren't in the simulation.", "Co(tmeda)Cl2": {"fastest_at_400_°C": "Co(tmeda)Cl2 → CoCl2 + tmeda", "doubts": ["Some of these results are doubtful; see the notes after them."], "log10 of a ceiling on the calculated channels' forward rate per second at 200, 300 and 400 °C": {"ωB97M-V": [-4.8, -0.8, 2.1], "PBE0-D3(BJ)": [-4.5, -0.5, 2.3], "r²SCAN-D4": [-4.4, -0.4, 2.4], "ωB97M(2)": [-6.2, -1.9, 1.1], "CCSD(T)": [-8.2, -3.5, -0.3]}, "notes_on_the_results": {"doubts": ["ωB97M-V's energy of Co(tmeda)Cl2 → CoCl2 + tmeda is 30 kJ/mol below CCSD(T)'s 259 (both electronic), so the main value is unsure."]}}, "SiCl4": {"fastest_at_400_°C": "SiCl4 → SiCl3 + Cl", "log10 of a ceiling on the calculated channels' forward rate per second at 200, 300 and 400 °C": {"ωB97M-V": [-33.7, -25.2, -19.3], "PBE0-D3(BJ)": [-31.8, -23.6, -18.0], "r²SCAN-D4": [-31.6, -23.5, -17.9], "ωB97M(2)": [-33.3, -24.9, -19.1], "CCSD(T)": [-32.7, -24.4, -18.6]}}, "H2": {"fastest_at_400_°C": "H2 → 2 H", "log10 of a ceiling on the calculated channels' forward rate per second at 200, 300 and 400 °C": {"ωB97M-V": [-39.8, -31.6, -25.8], "PBE0-D3(BJ)": [-38.0, -30.1, -24.5], "r²SCAN-D4": [-39.4, -31.3, -25.6], "ωB97M(2)": [-39.8, -31.6, -25.8], "CCSD(T)": [-40.2, -31.9, -26.1]}}}}, "simulated_growth": {"about": "Simulated every 25 °C. Growth is the metal's atoms a nm² in the last cycle, and counts from 0.15. It's unlimited, as in chemical vapour deposition, if it's over 30 or if a dose of the precursor by itself still deposits over a quarter as much after 200 to 1,900 s of it, on the shared steps, which lack any traps or routes that this cycle's add. That deposit may then still be changing, by tenfold or more. What one reactant deposits otherwise is named at about that share, and etching is a net loss of the metal. Such rates assume an endless supply of gas. Self-limited growth needn't be saturated, since the cycle may clear the residues that stop a reactant by itself. A window is where growth is self-limited, the metal's share of the deposit is within 9 at.% of the film's, the precursor doesn't go on depositing with its residues, and no foreign solid is named. One is named only if it's favoured at the end of every dose (in unlimited growth, of the precursor's), among the elements and the incomplete set of compounds, nearly all binary, that were calculated. The face also has to hold over one atom a nm² of each of its foreign elements, even if only in whole ligands, so a solid may be favoured within a window too. Of several, the one that gains most for each of its atoms is named, though another may be more stable. All four functionals put every checked deposition from a halide, a carbonyl or RuO4 too far uphill, by about half of its enthalpy's mean size, so a lack of growth, or etching, may be false even where they agree.", "doubt": "Any metal from the precursor by itself grows at this compound face's rates, though it would soon cover the face, so such growth may be false. As the precursor lands, a ligand already lets go of much of its hold on the metal, so its binding includes that, and its first barriers aren't those of the whole molecule. Whether a search finds such a form is partly chance, and can make similar precursors' binding differ by over 2 eV. The precursor's carbon has no sink in the model's main runs, so any that stays shuts the face, and limits the growth by assumption. A lack of deposition by the precursor alone, or a window's upper end, is therefore no sign that it's stable. In the other limit, if its carbon can also become graphite with no barrier, which may be too easy, the precursor alone first goes on depositing at 525 °C in rev-vdW-DF2. Only bare C atoms and chains become graphite, so any other fragments can jam the face, and delay that by over 100 K. Whether rev-vdW-DF2 has a window rests on which adsorbates are assumed to crowd each other.", "rev-vdW-DF2": {"outcomes": {"50 to 125 °C": "no growth of CoSi", "150 °C": "self-limited growth", "175 °C": "self-limited growth, off the film's composition", "200 °C": "self-limited growth, off the film's composition, with solid C favoured", "225 to 525 °C": "self-limited growth, off the film's composition", "550 to 575 °C": "etching; the precursor by itself deposits more if its residues can form Co3C (which is unstable to its elements at 300 °C, and so stands for an impure film)", "600 to 650 °C": "etching; a dose converts or removes nearly all of the main solid within reach, so the amounts may depend on that assumed depth; the precursor by itself deposits more if its residues can form Co3C (which is unstable to its elements at 300 °C, and so stands for an impure film)"}, "°C": [100, 150, 200, 250, 300, 350, 400], "Co in a cycle": [0, 2.4, 3.4, 4.2, 3.4, 3.1], "Si in a cycle": [0, 1.1, 1.6, 0.21, 0.041, 0.0061], "Co from the precursor alone, with no sink for its carbon": [0, 0.019, 0.018, 0.01, 0, 0, 0], "Co from the precursor alone, if its residues can form solids, and its carbon graphite, with no barrier": [0, 0.018, 0.019, 0.012, 0, 0, 0], "C left in broken ligands by its first dose": [0.14, 1.1, 2.1, 2.3, 2.2, 2.4, 2.5], "at_125_°C_where_the_cycles_give_no_growth": {"left_on_each_nm2": {"SiCl3*": 2.5, "CH3NCHC*": 0.055}, "most_limiting_step": "CoCl* → Co* + Cl*, in the dose and purge of H2. Its barrier on the bare face is 0.80 eV. Made ten times faster both ways, it raises the growth a few cycles later from 0.017 to 0.14, the most of 10 tried that pile up no residue. Over the last 20 of 200 more cycles the mean growth is 0.14 with that haste, and 0.017 without. It makes a bare adatom, which real growth may not need."}}, "r²SCAN+rVV10": {"outcomes": {"50 to 175 °C": "no growth of CoSi", "200 °C": "self-limited growth, off the film's composition", "250 to 450 °C": "self-limited growth, off the film's composition", "475 °C": "self-limited growth, off the film's composition; a dose converts or removes nearly all of the main solid within reach, so the amounts may depend on that assumed depth", "500 to 525 °C": "self-limited growth; a dose converts or removes nearly all of the main solid within reach, so the amounts may depend on that assumed depth", "550 to 650 °C": "etching; a dose converts or removes nearly all of the main solid within reach, so the amounts may depend on that assumed depth"}, "°C": [100, 150, 200, 250, 300, 350, 400], "Co in a cycle": [0, 4.6, 2.7], "Si in a cycle": [0, 0.48, 0.16], "Co from the precursor alone, with no sink for its carbon": [0, 0, 0.0057, 0.02, 0.025, 0, 0.0061], "Co from the precursor alone, if its residues can form solids, and its carbon graphite, with no barrier": [0, 0, 0.0057, 0.02, 0.025, 0, 0.0076], "C left in broken ligands by its first dose": [0.46, 0.54, 1.1, 1.8, 2.5], "at_175_°C_where_the_cycles_give_no_growth": {"most_limiting_step": "CoCl* → Co* + Cl*, in the dose and purge of Co(tmeda)Cl2. Its barrier on the bare face is 0.92 eV. Made ten times faster both ways, it raises the growth a few cycles later from 0.034 to 0.17, the most of 11 tried that pile up no residue. Over the last 20 of 200 more cycles the mean growth is 0.16 with that haste, and 0.037 without. It makes a bare adatom, which real growth may not need."}}, "optB88-vdW": {"outcomes": {"50 to 125 °C": "no growth of CoSi", "200 to 500 °C": "self-limited growth, off the film's composition", "525 °C": "etching", "550 °C": "etching; the precursor by itself deposits more if its residues can form Co3C (which is unstable to its elements at 300 °C, and so stands for an impure film)", "575 to 650 °C": "etching; a dose converts or removes nearly all of the main solid within reach, so the amounts may depend on that assumed depth; the precursor by itself deposits more if its residues can form Co3C (which is unstable to its elements at 300 °C, and so stands for an impure film)"}, "°C": [100, 150, 200, 250, 300, 350, 400], "Co in a cycle": [0, 0.19, 2.9, 4.4, 4.4, 3.4], "Si in a cycle": [0, 0.19, 1.4, 1.4, 0.21, 0.12, 0.029], "Co from the precursor alone, with no sink for its carbon": [0, 0, 0.011, 0.011, 0, 0, 0], "Co from the precursor alone, if its residues can form solids, and its carbon graphite, with no barrier": [0, 0, 0.01, 0.0098, 0, 0, 0], "C left in broken ligands by its first dose": [0.0058, 0.12, 1.7, 1.8, 1.6], "at_125_°C_where_the_cycles_give_no_growth": {"most_limiting_step": "CoCl* → Co* + Cl*, in the dose and purge of Co(tmeda)Cl2. Its barrier on the bare face is 0.79 eV. Made ten times faster both ways, it raises the growth a few cycles later from 0.017 to 0.07, the most of 9 tried that pile up no residue. Over the last 20 of 200 more cycles the mean growth is 0.068 with that haste, and 0.016 without. It makes a bare adatom, which real growth may not need."}}, "RPBE": {"outcomes": {"50 to 100 °C": "no growth of CoSi", "125 to 425 °C": "self-limited growth, off the film's composition", "450 to 575 °C": "no growth of CoSi", "600 to 650 °C": "self-limited growth, off the film's composition"}, "°C": [100, 150, 200, 250, 300, 350, 400], "Co in a cycle": [0.12, 3.6, 3.5, 3.1, 1.8, 0.66], "Si in a cycle": [0, 0, 0, 0, 0, 0, 0], "Co from the precursor alone, with no sink for its carbon": [0, 0, 0, 0, 0.01, 0, 0], "Co from the precursor alone, if its residues can form solids, and its carbon graphite, with no barrier": [0, 0, 0, 0, 0.01, 0, 0], "still_changing_in_the_last_cycle": "75 °C", "earlier_cycles_that_did_grow_where_the_last_doesn't,_if_ten_or_more": {"100 °C": 17}, "C left in broken ligands by its first dose": [0, 0, 0, 0, 0, 0, 0], "at_100_°C_where_the_cycles_give_no_growth": {"left_on_each_nm2": {"CoCl2*": 3.2, "Cl*": 0.66}, "most_limiting_step": "Cl* + H* → HCl*, in the dose and purge of H2. Its barrier on the bare face is 1.00 eV. Made ten times faster both ways, it raises the growth a few cycles later from 0.12 to 0.5, the most of 5 tried that pile up no residue. Over the last 20 of 200 more cycles the mean growth is 0.5 with that haste, and 0.12 without."}}, "rev-vdW-DF2, if every adsorbate crowds every other": {"50 to 125 °C": "no growth of CoSi", "150 to 550 °C": "self-limited growth, off the film's composition", "575 to 650 °C": "self-limited growth, off the film's composition; the precursor by itself deposits more if its residues can form Co3C (which is unstable to its elements at 300 °C, and so stands for an impure film)"}, "rev-vdW-DF2, if a metal atom can join or leave the film with one halogen, as at a kink": {"50 to 75 °C": "no growth of CoSi", "150 to 175 °C": "self-limited growth, off the film's composition", "200 °C": "self-limited growth, off the film's composition, with solid C favoured", "225 to 525 °C": "self-limited growth, off the film's composition", "550 to 575 °C": "etching; the precursor by itself deposits more if its residues can form Co3C (which is unstable to its elements at 300 °C, and so stands for an impure film)", "600 to 650 °C": "etching; a dose converts or removes nearly all of the main solid within reach, so the amounts may depend on that assumed depth; the precursor by itself deposits more if its residues can form Co3C (which is unstable to its elements at 300 °C, and so stands for an impure film)"}}, "one_simulated_cycle": {"about": "Cycle 100 of rev-vdW-DF2's simulation at 150 °C, on each nm². Only the largest amounts are given.", "doses": [{"dose": "Co(tmeda)Cl2", "gases_given_off_less_taken_up": {"Co(tmeda)Cl2(g)": -0.39, "tmeda(g)": 0.39}, "left_after_its_purge": {"CoCl2*": 3.7, "SiCl3*": 2.0}, "change_in_solids": {"Co2Si(s)": 0.035}}, {"dose": "SiCl4", "gases_given_off_less_taken_up": {"SiCl4(g)": -0.39}, "left_after_its_purge": {"CoCl2*": 3.7, "SiCl3*": 2.5}, "change_in_solids": {"CoSi(s)": -0.28, "Co2Si(s)": 0.14}}, {"dose": "H2", "gases_given_off_less_taken_up": {"HCl(g)": 2.3, "H2(g)": -1.2}, "left_after_its_purge": {"CoCl2*": 3.4, "SiCl3*": 1.7, "Cl*": 0.42, "SiCl*": 0.13, "Si*": 0.12, "SiCl2*": 0.059}, "change_in_solids": {"CoSi(s)": 0.65, "Co2Si(s)": -0.18}}]}, "simulated_window_up_to_400_°C": {"rev-vdW-DF2": "150 °C", "optB88-vdW": "150 to 175 °C", "RPBE": "none", "rev-vdW-DF2, if every adsorbate crowds every other": "none", "rev-vdW-DF2, if a metal atom can join or leave the film with one halogen, as at a kink": "100 to 125 °C", "what the precursor's own deposition leaves of each window if its carbon can also become graphite with no barrier": {"rev-vdW-DF2": "150 °C", "optB88-vdW": "150 to 175 °C"}, "caveat": "Within rev-vdW-DF2's window, a long dose of the precursor by itself favours solid C. It might go on decomposing on that solid, which the model can't show, so a real window may end far lower.", "self-limited growth, without the window's other conditions": {"rev-vdW-DF2": "150 to 400 °C", "optB88-vdW": "150 to 400 °C", "RPBE": "125 to 400 °C"}}}